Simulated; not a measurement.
{"formula": "Sr2EuS3", "space_group": "P-3m1", "property": "relaxed structure and formation energy", "method": {"name": "r²SCAN+rVV10", "program": "dft"}, "notes": ["A learned potential took the relaxation's first steps, and DFT finished it. No distortion of lower symmetry was looked for, except any that an order of spins or orbitals brings, so the crystal may be unstable against one.", "The hull is built from a list of measured and predicted phases of these elements, in the same method. Most of those were relaxed by a learned potential and then loosely by DFT, which in a few left the potential's cell as it was.", "A label such as S1 counts that element's sites, in the structure's order.", "Our list of phases has no other structure of this formula, so none was compared.", "r²SCAN can make the volume of a compound of divalent Eu 5% too small."], "caution": "Some of these results are doubtful; see the notes after them.", "structure": {"cell": {"a": 4.214, "c": 10.342}, "sites": [["Sr", "2d", "1/3", "2/3", 0.3316], ["Eu", "1a", 0, 0, 0], ["S", "1b", 0, 0, 0.5], ["S", "2d", "1/3", "2/3", 0.8386]], "relaxed_in": "r²SCAN+rVV10", "before_relaxation": {"source": "a calculated one from the Open Quantum Materials Database", "space_group": "P-3m1", "cell": {"a": 4.239, "c": 10.373}, "sites": [["Sr", "2d", "1/3", "2/3", 0.3304], ["Eu", "1a", 0, 0, 0], ["S", "1b", 0, 0, 0.5], ["S", "2d", "1/3", "2/3", 0.8397]]}}, "values": {"formation_energy_eV_per_atom": -2.479, "energy_above_hull_meV_per_atom": 12, "cohesive_energy_eV_per_atom": 5.06, "band_gap_eV": 0.0, "states_at_fermi_level_per_eV_per_atom": 0.19, "unenhanced_sommerfeld_coefficient_mJ_per_K2_per_mol_of_atoms": 0.44, "density_g_per_cm3": 4.42, "volume_Å3_per_atom": 26.51, "magnetic_order": "ferromagnetic", "kind_of_order_is_decided_in_this_method": false, "net_moment_μB_per_formula_unit": 7.0, "dimensions_of_bonding": 3, "is_polar": false, "nearest_neighbours_Å": {"Eu–S": 2.95, "Sr–S": 2.99}, "neighbours": {"Sr": "6 S (3 at 2.99 and 3 at 3.00 Å) [SrS₆ octahedron]", "Eu": "6 S at 2.95 Å [EuS₆ octahedron]", "S1": "6 Sr at 2.99 Å", "S2": "3 Eu at 2.95 Å and 3 Sr at 3.00 Å"}, "lowest_mixture_of_other_formulas": [{"formula": "SrS", "space_group": "Fm-3m", "share_of_atoms": 0.667, "formation_energy_eV_per_atom": -2.489, "structure_is_from": "the Materials Project"}, {"formula": "EuS", "space_group": "Fm-3m", "share_of_atoms": 0.333, "formation_energy_eV_per_atom": -2.493, "structure_is_from": "the Materials Project"}], "energy_above_that_mixture_meV_per_atom": 12}, "notes_on_the_results": {"notes": ["The states at the Fermi level are averaged over about 0.1 eV. Its bands overlap so little that this average may be what gives it most of them, so they and the Sommerfeld coefficient are only rough.", "Through its 6 S, Sr shares edges with 9 Sr and 3 Eu, and corners with 3 Sr (Sr–S–Sr 180°) and 3 Eu. Through its 6 S, Eu shares edges with 6 Sr and 6 Eu, and corners with 6 Sr.", "The formation energy is relative to fcc Sr (ferromagnetic in r²SCAN+rVV10, unlike the real metal; the moments lower that metal by about 8 meV per Sr atom), distorted bcc Eu (antiferromagnetic in r²SCAN+rVV10) and orthorhombic S₈.", "The relaxed crystal is itself among the listed phases, one from OQMD.", "The magnetic order is undecided, since the lowest states are too close to rank with confidence.", "It has no gap, as the valence and conduction bands overlap, by at least 0.05 eV. r²SCAN puts europium's filled 4f states too high, which often closes a gap, and then makes its magnetic order unreliable. In that functional the crystal's electrons nearly fill whole bands, so the real one may well be a semiconductor.", "r²SCAN+rVV10 can choose the wrong magnetic order in a metal."], "on_the_method": {"known_error": "On compounds with a large volume per atom in our tests, it missed measured formation enthalpies by 0.06 eV per atom and volumes by 1.7% on average. Its competing phases and elements may have used any of our builds. Put on one zero, their energies agreed within 0.13 meV per atom in nine of ten, but about one magnetic run in fifty ended in another state."}}, "run_times": {"relaxation_and_ground_state": ["The learned potential PET-OMat, first guess at the structure, which DFT may not use (6 atoms): 11 s on 4 vCPUs (AMD EPYC).", "r²SCAN+rVV10 single point, 6 runs (6 atoms, spin-polarised): from 9 s to 15 s (both of those: 72 k-points, light settings) on 4 vCPUs (Intel Xeon), summing to 72 s.", "r²SCAN+rVV10 single point, 9 runs (spin-polarised): from 5 s (12 atoms, 36 k-points, light settings) to 35 s (24 atoms, 72 k-points, light settings) on 16 vCPUs (Intel Xeon), summing to 2.3 min.", "r²SCAN+rVV10 relaxation (6 atoms, 243 k-points, spin-polarised, 4 steps): 12 s on 16 vCPUs (Intel Xeon).", "r²SCAN+rVV10 single point with band energies, 5 runs (6 atoms, 576 k-points, spin-polarised): from 6 s (bands at 11 k-points) to 32 s (bands at 450 k-points) on 16 vCPUs (Intel Xeon), summing to 91 s.", "Together these used 70 vCPU-minutes."]}}